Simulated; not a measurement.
{"series": "Capture at the levels of Pt_In in zinc-blende InP", "what_changes": "the charge", "about": "These values are gathered from the members' own records, and the series may have further members that aren't given here. A pair of members is compared in the methods that have both. The methods disagree on it if two put it in opposite orders, each by more than any stated margin, and it's otherwise too close to tell if one is within that margin. Signs are counted likewise. A percentage is null where the mean size is within the margin. Agreement between methods doesn't show that they're right.", "quantities": [{"quantity": "the level above the valence band, in eV", "methods_and_checks": ["DFT, in supercells of 120 to 224 sites, with the screened hybrid HSE06, r²SCAN with 1/ε∞ of exact exchange (DD-r²SCAN), the middle-range hybrid HISS and plain r²SCAN. Each has its own band edges and its own curves, along the line between the two charges' minima. A small v is a vacancy. HSE06's levels passed their lab check, missing 55 measured ones, mostly in Si, Ge and GaN, by 0.13 eV on average (10% of the gap), while HISS's and r²SCAN's failed it. HSE06's differences within a host missed by 0.14 eV, nearly their own mean size, its only three in oxides were about 0.4 eV too shallow, and no gate oxide or silicon nitride was checked."], "members": [{"member": "(+1/0)", "note": "Its own record has further notes.", "HSE06": 0.29, "DD-r²SCAN": 0.33, "HISS": 0.3, "r²SCAN": 0.21}, {"member": "(0/-1)", "note": "Its own record has further notes.", "HSE06": 0.81, "DD-r²SCAN": 0.87, "HISS": 0.95, "r²SCAN": 0.64}], "agreement": {"margin": 0.03, "all methods": {"on_each_member's_sign": {"agree": 2, "disagree": 0}, "on_each_pair's_order": {"disagree": 0}}, "DD-r²SCAN against HSE06": {"on_each_member's_sign": {"agree": 2, "disagree": 0}, "on_each_pair's_order": {"disagree": 0}, "mean_difference": 0.05, "mean_absolute_difference_as_percent_of_the_mean_size": 9.1, "mean_absolute_difference_in_changes_between_members_as_percent_of_their_mean_size": 3.8}, "HISS against HSE06": {"on_each_member's_sign": {"agree": 2, "disagree": 0}, "on_each_pair's_order": {"disagree": 0}, "mean_difference": 0.075, "mean_absolute_difference_as_percent_of_the_mean_size": 13.6, "mean_absolute_difference_in_changes_between_members_as_percent_of_their_mean_size": 25.0}, "r²SCAN against HSE06": {"on_each_member's_sign": {"agree": 2, "disagree": 0}, "on_each_pair's_order": {"disagree": 0}, "mean_difference": -0.125, "mean_absolute_difference_as_percent_of_the_mean_size": 22.7, "mean_absolute_difference_in_changes_between_members_as_percent_of_their_mean_size": 17.3}}}, {"quantity": "the mean of the two charges' relaxation energies, in eV", "methods_and_checks": ["DFT, in supercells of 120 to 224 sites, with the screened hybrid HSE06, r²SCAN with 1/ε∞ of exact exchange (DD-r²SCAN), the middle-range hybrid HISS and plain r²SCAN. Each has its own band edges and its own curves, along the line between the two charges' minima. A small v is a vacancy. These missed their lab check: 20 in HSE06, mostly in GaN, were too large by 0.17 eV on average (53% of their mean), as an offset and not a factor, though changes within a host were good to 28%."], "members": [{"member": "(+1/0)", "note": "Its own record has further notes.", "HSE06": 0.14, "DD-r²SCAN": 0.13, "HISS": 0.17}, {"member": "(0/-1)", "note": "Its own record has further notes.", "HSE06": 0.2, "DD-r²SCAN": 0.2, "HISS": 0.22, "r²SCAN": 0.16}]}, {"quantity": "the classical barrier to capturing an electron, in eV, where the level is in the gap and the curves give one under 2.5", "methods_and_checks": ["DFT, in supercells of 120 to 224 sites, with the screened hybrid HSE06, r²SCAN with 1/ε∞ of exact exchange (DD-r²SCAN), the middle-range hybrid HISS and plain r²SCAN. Each has its own band edges and its own curves, along the line between the two charges' minima. A small v is a vacancy. These missed their lab check: half of 16 in HSE06 were 0.12 to 2.3 eV where the measured activation energy is under 0.09, so a high one doesn't show that the real capture is slow."], "members": [{"member": "(+1/0)", "note": "Its own record has further notes."}, {"member": "(0/-1)", "note": "Its own record has further notes. HSE06's, DD-r²SCAN's and r²SCAN's rest on an extended curve."}]}, {"quantity": "the classical barrier to capturing a hole, in eV, where the level is in the gap and the curves give one under 2.5", "methods_and_checks": ["DFT, in supercells of 120 to 224 sites, with the screened hybrid HSE06, r²SCAN with 1/ε∞ of exact exchange (DD-r²SCAN), the middle-range hybrid HISS and plain r²SCAN. Each has its own band edges and its own curves, along the line between the two charges' minima. A small v is a vacancy. These missed their lab check: half of 16 in HSE06 were 0.12 to 2.3 eV where the measured activation energy is under 0.09, so a high one doesn't show that the real capture is slow."], "members": [{"member": "(+1/0)", "note": "Its own record has further notes. HSE06's, DD-r²SCAN's, HISS's and r²SCAN's rest on an extended curve.", "HSE06": 0.06, "HISS": 0.04, "r²SCAN": 0.05}, {"member": "(0/-1)", "note": "Its own record has further notes. HSE06's, DD-r²SCAN's, HISS's and r²SCAN's rest on an extended curve."}]}]}